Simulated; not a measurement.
{"formula": "Na4ThNp3S8", "space_group": "R-3m", "property": "Bader charges", "method": {"name": "r²SCAN, with Bader's analysis of the density", "program": "our DFT code", "known_error": "In our tests on over 100 crystals, our DFT code's and VASP's mean charges of an element differed by 0.01 e in the median, and by about 0.3 e at most, in perchlorates, where our DFT code's match a calculation with all the electrons."}, "notes": ["A Bader charge is not an oxidation state: in a salt it's usually smaller, and in an alloy it also counts how the atoms share the space.", "Our own script averages the atoms' charges, and gives any maximum of the density on a bond between two like atoms of a non-metal or metalloid to those atoms.", "Electrons between the atoms, as in an electride, count as an atom's unless the density has a maximum there.", "The values leave out spin–orbit coupling.", "The remaining notes are on the crystal's structure and ground state.", "A partly filled 5f shell has several states in r²SCAN, and a calculation can end in one that is up to 0.1 eV per atom above the lowest, with another gap and another ranking of the magnetic orders. In our tests, r²SCAN's volumes for metals with moments on uranium, plutonium or americium ran from 6% too small to 15% too large.", "The ground state's moments on neptunium are the spins alone, without the orbital moments that spin–orbit coupling brings. The real moments on neptunium, and their order, may be quite different, and in many such metals they vanish.", "r²SCAN can give a metal moments that are too large, or that the real one lacks, and can choose the wrong order."], "caution": "The crystal's structure or ground state is in some doubt; see the notes after the results.", "values": {"mean_charges_e": {"Na": 0.87, "Th": 2.25, "Np": 1.8, "S": -1.39}, "mean_basin_volumes_Å3": {"Na": 9.4, "Th": 21.4, "Np": 21.4, "S": 32.6}}, "structure": {"cell": {"a": 8.157, "c": 19.992}, "sites": [["Na", "3a", 0, 0, 0], ["Na", "9e", 0.5, 0, 0], ["Th", "3b", 0, 0, 0.5], ["Np", "9d", 0.5, 0, 0.5], ["S", "6c", 0, 0, 0.2449], ["S", "18h", 0.1682, 0.8318, 0.0878]], "relaxed_in": "r²SCAN", "starting_structure": "a calculated one from the Alexandria database"}, "ground_state": {"method": "r²SCAN", "program": "our DFT code", "energy_above_hull_meV_per_atom": 20, "magnetic_order": "ferromagnetic", "kind_of_order_is_decided_in_this_method": false}, "notes_on_the_results": {"notes": ["The remaining notes are on the crystal's structure and ground state.", "The magnetic order is undecided, since the lowest states are too close to rank with confidence.", "The ground state's Fermi level lies about 0.5 eV above a gap of about 0.4 eV, with 1 electron between them for every 16 atoms. DFT can miss strong correlation in the 5f bands of neptunium, so the real states at the Fermi level may be quite different."]}, "run_times": {"this_property": ["Our DFT code, r²SCAN single point with Bader charges (16 atoms, 8×8×8 k-mesh, spin-polarised): 9.6 min on 16 vCPUs (Intel Xeon)."]}}